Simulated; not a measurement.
{"formula": "BN", "space_group": "P6_3/mmc", "property": "a dopant's or impurity's charge states, levels and formation energy", "of": {"defect": "interstitial Pt"}, "series": ["Guests between the atoms in BN (P6_3/mmc)", "Pt between the atoms in different crystals"], "results": {"r²SCAN+rVV10": {"method": {"name": "r²SCAN+rVV10 supercell at one k-point, searched from several starting structures in PBEsol, corrected for its size, and set against HSE06's band edges, with the energies of the states that are stable or nearly so from a larger supercell of 200 atoms", "program": "VASP 6.6.1 for the supercells and the alignment of the band edges, and our DFT code for the host's permittivities, gap in HSE06 and competing phases, with our own scripts for the search, the relaxations and the size correction", "known_error": "As it's run here, against 10 measured levels of interstitials (all in Si or Ge), this method was 0.08 eV off on average, or 7% of the gap (18% at worst), where guessing mid-gap is 27% off. Any that it didn't find in the gap (2) count as at its edge. That passed our mark. As it's run here, against 33 measured levels of 4d and 5d metals on a site (21 in Si or Ge), this method was 0.18 eV off on average, or 14% of the gap (35% at worst), and mostly too high, where guessing mid-gap is 26% off. Any that it didn't find in the gap (5) count as at its edge. That passed our mark. The tests of the method as it's run here weren't blind: the calculation, and our rules for which values count, were refined after results on those cases had been seen, though nothing was fitted to them. Formation energies were checked only for 8 interstitial 3d metals in Si, and were 0.43 eV (16%) from measured ones on average, and mostly too low.", "formation_energies": "They are VASP's, all raised by 0.02 eV, which is our DFT code's difference from it on single points at a charge of 0, each with its own elements. That is because VASP's PAW files here are lighter."}, "values": {"host_band_gap_in_HSE06_eV": 5.51, "stable_charges": [2, 1, 0, -2], "transition_levels": [{"charges": "+2/+1", "above_valence_band_eV": 0.22, "below_conduction_band_eV": 5.3}, {"charges": "+1/0", "above_valence_band_eV": 1.28, "below_conduction_band_eV": 4.23}, {"charges": "0/-2", "above_valence_band_eV": 4.39, "below_conduction_band_eV": 1.13}], "formation_energy_with_fermi_level_at_valence_band_top_eV": {"+3": 3.29, "+2": 2.56, "+1": 2.78, "0": 4.06, "-1": 8.72, "-2": 12.83}, "formation_energy_with_fermi_level_in_mid_gap_eV": 4.06, "growth_for_these_energies": {"favours_the_defect": "most", "chemical_potentials_from_elements_at_0_K_eV": {"Pt": 0.0}, "in_equilibrium_with": ["elemental Pt"]}, "unpaired_electrons": {"+2": null, "+1": 1, "0": 0, "-2": 0}, "capture_of_a_carrier": {"charge_before": -2, "captures": "hole", "zero_phonon_line_eV": 4.11, "relaxation_energy_eV": 1.09, "mean_phonon_energy_meV": 72, "huang_rhys_factor": 15.3, "classical_barrier_to_nonradiative_capture_eV": 2.09, "emission_peak_if_radiative_eV": 3.02, "emission_width_at_300_K_eV": 0.7}}, "bader_charges": {"method": "Bader's partition of r²SCAN+rVV10's density in our DFT code, on VASP's structures and spins, in units of e. They are usually much smaller than formal charges.", "by_the_cell's_charge": {"+2": {"guest": 0.62, "nearest_neighbours": [{"element": "B", "count": 6, "mean_charge": 2.29, "in_the_perfect_crystal": 2.31}, {"element": "N", "count": 6, "mean_charge": -2.17, "in_the_perfect_crystal": -2.31}]}, "+1": {"guest": 0.3, "nearest_neighbours": [{"element": "B", "count": 2, "mean_charge": 2.25, "in_the_perfect_crystal": 2.31}, {"element": "N", "count": 2, "mean_charge": -2.16, "in_the_perfect_crystal": -2.31}]}, "0": {"guest": -0.08, "nearest_neighbours": [{"element": "B", "count": 2, "mean_charge": 2.23, "in_the_perfect_crystal": 2.31}, {"element": "N", "count": 2, "mean_charge": -2.2, "in_the_perfect_crystal": -2.31}]}, "−2": {"guest": -0.8, "nearest_neighbours": [{"element": "B", "count": 4, "mean_charge": 2.09, "in_the_perfect_crystal": 2.31}, {"element": "N", "count": 1, "mean_charge": -2.21, "in_the_perfect_crystal": -2.31}]}}}, "second_code": {"method": "Our DFT code repeated the stable states in r²SCAN+rVV10 as single points on VASP's structures and spins, with its own PAW files and its own energies of the elements. It then searched each for a lower electronic state, with the spin free and the atoms held. The structures, the band edges, any change in a larger supercell and any hydrogen-like estimate are taken from the first calculation, so those aren't checked.", "levels_above_valence_band": {"(+2/+1)": {"VASP_eV": 0.22, "dft_eV": 0.24, "difference_as_percent_of_the_gap": 0.4}, "(+1/0)": {"VASP_eV": 1.28, "dft_eV": 1.3, "difference_as_percent_of_the_gap": 0.4}, "(0/−2)": {"VASP_eV": 4.39, "dft_eV": 4.37, "difference_as_percent_of_the_gap": -0.2}}, "formation_energy_from_the_elements_in_mid_gap": {"VASP_eV": 4.04, "dft_eV": 4.06, "difference_as_percent": 0.6}, "search_by_charge": {"+2": "It found no state more than 0.05 eV lower.", "+1": "It found no state more than 0.05 eV lower.", "0": "It found no state more than 0.05 eV lower.", "−2": "It found no state more than 0.05 eV lower."}}, "g0w0": {"method": "Our DFT code ran G₀W₀ from r²SCAN, without spin–orbit coupling, on the host's own cell, with a k-mesh of 6×6×2, and on the defect's closed shells, with the supercell's 96 sites and one k-point. A closed shell's quasiparticle gives the level with the atoms held, and our own code corrects that for the cell's size, taking its charge as a point. VASP's energy of the relaxation that follows is added where an electron leaves, and subtracted where one arrives. A level that takes several electrons at once is the mean of its steps. These levels weren't converged in the cell's size or checked against measurements, and a d or f level can depend strongly on the functional from which G₀W₀ starts.", "host's_gap_eV": 6.34, "levels": {"(+1/0)": {"r²SCAN+rVV10's_level_as_percent_of_HSE06's_gap": 23, "G₀W₀'s_level_above_its_valence_band_eV": 1.52, "as_percent_of_its_gap": 24, "steps": [{"from_charge": 0, "to_charge": 1, "G₀W₀'s_level_with_the_atoms_held_eV": 1.19, "r²SCAN+rVV10's_relaxation_energy_eV": 0.34}]}, "(0/−2)": {"r²SCAN+rVV10's_level_as_percent_of_HSE06's_gap": 80, "G₀W₀'s_level_above_its_valence_band_eV": 4.84, "as_percent_of_its_gap": 76, "steps": [{"from_charge": 0, "to_charge": -1, "G₀W₀'s_level_with_the_atoms_held_eV": 6.37, "r²SCAN+rVV10's_relaxation_energy_eV": 1.17, "change_in_a_larger_supercell_eV": -0.01}, {"from_charge": -2, "to_charge": -1, "G₀W₀'s_level_with_the_atoms_held_eV": 3.4, "r²SCAN+rVV10's_relaxation_energy_eV": 1.09, "change_in_a_larger_supercell_eV": -0.02}]}}}}, "HSE06": {"method": {"name": "HSE06 supercell at one k-point, with the atoms relaxed from where r²SCAN+rVV10 left them after a search in PBEsol, and corrected for its size, with r²SCAN+rVV10's changes of energy in a larger supercell of 200 atoms", "program": "Our DFT code, after the semilocal runs in VASP 6.6.1, with our own scripts for the search, the relaxations and the size correction", "known_error": "As it's run here, against 9 measured levels of interstitials (all in Si or Ge), this method was 0.13 eV off on average, or 12% of the gap (28% at worst), where guessing mid-gap is 26% off. Any that it didn't find in the gap (2) count as at its edge. That missed our pass mark, since it lacked over a fifth of the levels. It gave no value for 1 more. As it's run here, against 33 measured levels of 4d and 5d metals on a site (21 in Si or Ge), this method was 0.12 eV off on average, or 10% of the gap (32% at worst), and mostly too high, where guessing mid-gap is 26% off. Any that it didn't find in the gap (6) count as at its edge. That passed our mark. The tests of the method as it's run here weren't blind: the calculation, and our rules for which values count, were refined after results on those cases had been seen, though nothing was fitted to them."}, "values": {"host_band_gap_eV": 5.51, "stable_charges": [2, 1, 0, -2], "transition_levels": [{"charges": "+2/+1", "above_valence_band_eV": 0.23, "below_conduction_band_eV": 5.29}, {"charges": "+1/0", "above_valence_band_eV": 1.31, "below_conduction_band_eV": 4.21}, {"charges": "0/-2", "above_valence_band_eV": 4.47, "below_conduction_band_eV": 1.05}]}}, "DD-RSH-CAM": {"method": {"name": "DD-RSH-CAM supercell at one k-point, with the atoms relaxed from where r²SCAN+rVV10 left them after a search in PBEsol, and also from where the other hybrid did, and corrected for its size, with r²SCAN+rVV10's changes of energy in a larger supercell of 200 atoms", "program": "Our DFT code, after the semilocal runs in VASP 6.6.1, with our own scripts for the search, the relaxations and the size correction", "known_error": "As it's run here, against 9 measured levels of interstitials (all in Si or Ge), this method was 0.23 eV off on average, or 20% of the gap (54% at worst), and mostly too high, where guessing mid-gap is 26% off. Any that it didn't find in the gap (2) count as at its edge. That missed our pass mark, since it lacked over a fifth of the levels. It gave no value for 1 more. As it's run here, against 31 measured levels of 4d and 5d metals on a site (21 in Si or Ge), this method was 0.17 eV off on average, or 13% of the gap (32% at worst), and mostly too high, where guessing mid-gap is 25% off. Any that it didn't find in the gap (6) count as at its edge. That passed our mark. It gave no value for 2 more. The tests of the method as it's run here weren't blind: the calculation, and our rules for which values count, were refined after results on those cases had been seen, though nothing was fitted to them."}, "values": {"host_band_gap_eV": 6.73, "stable_charges": [2, 1, 0, -2], "transition_levels": [{"charges": "+2/+1", "above_valence_band_eV": 0.87, "below_conduction_band_eV": 5.86}, {"charges": "+1/0", "above_valence_band_eV": 2.1, "below_conduction_band_eV": 4.63}, {"charges": "0/-2", "above_valence_band_eV": 5.36, "below_conduction_band_eV": 1.37}], "capture_of_a_carrier": {"charge_before": 1, "captures": "electron", "zero_phonon_line_eV": 4.63, "relaxation_energy_eV": 0.55, "mean_phonon_energy_meV": 102, "huang_rhys_factor": 5.4, "classical_barrier_to_nonradiative_capture_eV": 7.64, "emission_peak_if_radiative_eV": 4.08, "emission_width_at_300_K_eV": 0.57}}}}, "agreement": "The functionals r²SCAN+rVV10, HSE06 and DD-RSH-CAM agree that this defect can turn positive (a donor level) or negative (an acceptor level), and that it is stable at a charge of +2, +1, 0 and −2. A level counts here however deep it is, and needn't dope the crystal. Of the levels that can be compared, (+2/+1) differs most: r²SCAN+rVV10, HSE06 and DD-RSH-CAM put it 4%, 4% and 13% of the way up their gaps, and differ by 9% of the gap. These results aren't independent: the hybrids start from r²SCAN+rVV10's structures and spins, or from each other's, and try no other charge, and r²SCAN+rVV10 takes HSE06's band edges. At a charge of +2 their spins differ, with a net moment of 2 μB in r²SCAN+rVV10, 0 μB in HSE06 and 2 μB in DD-RSH-CAM.", "formation_energy_from_the_elements_in_mid_gap": {"about": "The guest comes from its element at 0 K, and any atom that it replaces returns to its own, so no compound limits their chemical potentials. The Fermi level is in the middle of HSE06's gap, and each method has its own lowest charge there. The elements have r²SCAN's structures and magnetic orders in each method, but for weak moments and moves worth under 0.05 eV, and any change that r²SCAN found in a larger supercell is added in each. Unless it's noted otherwise, the r²SCAN and rev-vdW-DF2 values are VASP's, shifted by our DFT code's difference from it on single points in r²SCAN. The HSE06 value comes from the same code and supercells as its levels, with no dispersion forces. The rev-vdW-DF2 value comes from single points in VASP on r²SCAN's structures and spins, at each charge within 0.5 eV of the lowest in r²SCAN. HSE06's and rev-vdW-DF2's formation energies haven't been checked against measurements. HSE06's value rests on elemental Pt, and a hybrid is poorly suited to a metal with partly filled d bands.", "r²SCAN+rVV10": {"program": "VASP, shifted towards our DFT code", "charge": 0, "energy_eV": 4.06}, "HSE06": {"program": "our DFT code", "charge": 0, "energy_eV": 3.97, "by_charge_with_fermi_level_at_valence_band_top_eV": {"+2": 2.44, "+1": 2.67, "0": 3.97, "−2": 12.91}}, "rev-vdW-DF2": {"program": "VASP, shifted towards our DFT code", "charge": 0, "energy_eV": 3.91}, "agreement": {"on_the_sign": "they agree", "spread_eV": 0.15, "spread_as_percent_of_the_mean_size": 4}}, "explaining_quantities": {"about": "These are for the first supercell, and the charges that came out stable, except those whose energy is only an estimate. Each functional relaxes from the last one's structure, and stops once it's predicted to gain under 8 meV more (16 in r²SCAN, after its first step), so distances may be a few hundredths of an Å off its own minimum, or still the last one's. One k-point can split bonds that should be equal, by as much as 6% for a soft centre in a narrow gap, and so a splitting of that size doesn't show a real distortion. A guest's move off its site may be false too. Orbitals are Kohn–Sham ones at the supercell's one k-point, which misses the band edges, and count from that functional's own valence-band top with no correction for the cell's charge, so they aren't transition levels. The nearest atoms needn't all be bonded.", "host_band_edges_on_r²SCAN+rVV10's_structure_with_the_mean_potentials_aligned": {"r²SCAN+rVV10": {"valence_band_top_eV": 0.0, "conduction_band_bottom_eV": 4.76}, "HSE06": {"valence_band_top_eV": -0.55, "conduction_band_bottom_eV": 4.96}}, "host_static_permittivity_in_r²SCAN_principal_values": [3.2, 6.3, 6.3], "r²SCAN+rVV10": {"moments_and_shares": "within VASP's atomic spheres", "by_charge": {"+2": {"is_settled": false, "nearest_atoms_Å": {"N": [2.37, 2.37, 2.38, 2.38, 2.38, 2.38], "B": [2.44, 2.44, 2.44, 2.44, 2.44, 2.44]}, "largest_move_of_a_host_atom_Å": 0.31, "the_cell's_moment_μB": 2, "moment_on_the_guest_μB": 1.05, "highest_filled_orbital": {"eV": 0.1, "percent_on_the_guest": 38}, "lowest_empty_orbital": {"eV": 1.23, "percent_on_the_guest": 62}}, "+1": {"nearest_atoms_Å": {"N": [2.13, 2.13], "B": [2.23, 2.23]}, "largest_move_of_a_host_atom_Å": 0.46, "the_cell's_moment_μB": 1, "moment_on_the_guest_μB": 0.56, "highest_filled_orbital": {"eV": 0.42, "percent_on_the_guest": 52}, "lowest_empty_orbital": {"eV": 1.12, "percent_on_the_guest": 65}}, "0": {"nearest_atoms_Å": {"N": [2.11, 2.12], "B": [2.2, 2.2, 2.62, 2.63, 2.63]}, "largest_move_of_a_host_atom_Å": 0.47, "the_cell's_moment_μB": 0, "highest_filled_orbital": {"eV": 1.14, "percent_on_the_guest": 68}, "lowest_empty_orbital": {"eV": 4.85, "percent_on_the_guest": 16}}, "-2": {"nearest_atoms_Å": {"B": [2.14, 2.14, 2.14, 2.22], "N": [2.51]}, "largest_move_of_a_host_atom_Å": 1.13, "the_cell's_moment_μB": 0, "highest_filled_orbital": {"eV": 1.79, "percent_on_the_guest": 36}, "lowest_empty_orbital": {"eV": 4.9, "percent_on_the_guest": 19}}}}, "HSE06": {"moments_and_shares": "Hirshfeld's and Voronoi's, in our DFT code", "by_charge": {"+2": {"nearest_atoms_Å": {"N": [2.18, 2.18, 2.19, 2.19, 2.61, 2.61], "B": [2.35, 2.35, 2.43, 2.43, 2.43, 2.44]}, "largest_move_of_a_host_atom_Å": 0.51, "the_cell's_moment_μB": 0, "highest_filled_orbital": {"eV": 0.18, "percent_on_the_guest": 28}, "lowest_empty_orbital": {"eV": 2.41, "percent_on_the_guest": 47}}, "+1": {"nearest_atoms_Å": {"N": [2.09, 2.1], "B": [2.19, 2.2]}, "largest_move_of_a_host_atom_Å": 0.43, "the_cell's_moment_μB": 1, "moment_on_the_guest_μB": 0.6, "highest_filled_orbital": {"eV": 0.46, "percent_on_the_guest": 36}, "lowest_empty_orbital": {"eV": 2.12, "percent_on_the_guest": 55}}, "0": {"nearest_atoms_Å": {"N": [2.07, 2.08], "B": [2.16, 2.17]}, "largest_move_of_a_host_atom_Å": 0.43, "the_cell's_moment_μB": 0, "highest_filled_orbital": {"eV": 1.26, "percent_on_the_guest": 52}, "lowest_empty_orbital": {"eV": 5.6, "percent_on_the_guest": 8}}, "-2": {"nearest_atoms_Å": {"B": [2.12, 2.12, 2.12, 2.19], "N": [2.51, 2.64, 2.64]}, "largest_move_of_a_host_atom_Å": 1.13, "the_cell's_moment_μB": 0, "highest_filled_orbital": {"eV": 2.08, "percent_on_the_guest": 21}, "lowest_empty_orbital": {"eV": 5.69, "percent_on_the_guest": 7}}}}, "DD-RSH-CAM": {"moments_and_shares": "Hirshfeld's and Voronoi's, in our DFT code", "by_charge": {"+2": {"nearest_atoms_Å": {"N": [2.34, 2.34, 2.34, 2.34, 2.35, 2.35], "B": [2.41, 2.41, 2.41, 2.41, 2.42, 2.42]}, "largest_move_of_a_host_atom_Å": 0.28, "the_cell's_moment_μB": 2, "moment_on_the_guest_μB": 1.14, "highest_filled_orbital": {"eV": -0.08, "percent_on_the_guest": 10}, "lowest_empty_orbital": {"eV": 3.62, "percent_on_the_guest": 53}}, "+1": {"nearest_atoms_Å": {"N": [2.09, 2.1], "B": [2.19, 2.19]}, "largest_move_of_a_host_atom_Å": 0.42, "the_cell's_moment_μB": 1, "moment_on_the_guest_μB": 0.66, "highest_filled_orbital": {"eV": 0.44, "percent_on_the_guest": 33}, "lowest_empty_orbital": {"eV": 3.55, "percent_on_the_guest": 57}}, "0": {"nearest_atoms_Å": {"N": [2.08, 2.08], "B": [2.17, 2.17]}, "largest_move_of_a_host_atom_Å": 0.42, "the_cell's_moment_μB": 0, "highest_filled_orbital": {"eV": 1.45, "percent_on_the_guest": 52}, "lowest_empty_orbital": {"eV": 6.88, "percent_on_the_guest": 7}}, "-2": {"nearest_atoms_Å": {"B": [2.12, 2.12, 2.13, 2.19], "N": [2.51, 2.64, 2.64]}, "largest_move_of_a_host_atom_Å": 1.13, "the_cell's_moment_μB": 0, "highest_filled_orbital": {"eV": 2.37, "percent_on_the_guest": 22}, "lowest_empty_orbital": {"eV": 6.93, "percent_on_the_guest": 6}}}}}, "structure": {"host": {"relaxed_in": "r²SCAN+rVV10", "relaxed_by": "our DFT code", "cell": {"a": 2.501, "c": 6.529}, "sites": [["B", "2c", "1/3", "2/3", 0.25], ["N", "2d", "1/3", "2/3", 0.75]], "starting_structure": "a measured one from the Crystallography Open Database"}, "defect_in_r²SCAN+rVV10": {"supercell_vectors_Å": [[3.751, -6.497, 6.529], [-7.502, 0.0, 6.529], [-5.001, -8.662, 0.0]], "the_16_nearest_atoms_from_the_guest_by_charge_Å": {"+2, not settled": [["N", 1.25, -0.72, -1.88], ["N", -1.25, 0.72, 1.88], ["N", 1.25, 0.72, 1.89], ["N", -1.25, -0.72, -1.89], ["N", 0.0, 1.45, -1.89], ["N", 0.0, -1.45, 1.89], ["B", -1.29, -0.74, 1.93], ["B", 1.29, 0.74, -1.93], ["B", 1.29, -0.75, 1.93], ["B", -1.29, 0.75, -1.93], ["B", 0.0, 1.49, 1.93], ["B", 0.0, -1.49, -1.93], ["B", -2.52, 1.46, 1.72], ["B", 2.52, -1.46, -1.72], ["B", 0.0, -2.92, 1.74], ["B", 0.0, 2.92, -1.74]], "+1": [["N", 0.0, 0.72, 2.0], ["N", 0.0, -0.72, -2.0], ["B", 0.0, -0.77, 2.09], ["B", 0.0, 0.77, -2.09], ["B", -1.28, 1.46, 1.87], ["B", 1.28, -1.46, -1.87], ["B", 1.28, 1.46, 1.88], ["B", -1.28, -1.46, -1.88], ["N", 1.26, -1.46, 1.98], ["N", -1.27, 1.46, -1.98], ["N", 1.27, 1.46, -2.02], ["N", -1.27, -1.46, 2.02], ["N", 2.51, -0.72, -1.83], ["N", -2.51, 0.72, 1.83], ["N", 2.51, 0.72, 1.84], ["N", -2.51, -0.72, -1.85]], "0": [["N", -0.01, -0.69, 1.99], ["N", -0.02, 0.7, -2.0], ["B", -0.02, -0.79, -2.06], ["B", -0.02, 0.8, 2.05], ["B", 1.26, -1.42, 1.81], ["B", -1.28, -1.41, 1.8], ["B", 1.25, 1.43, -1.82], ["B", -1.29, 1.43, -1.82], ["N", 1.26, -1.48, -2.09], ["N", 1.26, 1.5, 2.09], ["N", -1.29, 1.5, 2.08], ["N", -1.3, -1.48, -2.1], ["N", 2.49, 0.71, -1.84], ["N", -2.53, -0.69, 1.82], ["N", 2.51, -0.69, 1.85], ["B", 2.49, -0.74, -1.88]], "-2": [["B", 1.17, -0.67, -1.66], ["B", 0.0, 1.35, -1.66], ["B", -1.17, -0.67, -1.66], ["B", 0.0, 0.0, 2.22], ["N", 0.0, 0.01, -2.51], ["N", 1.27, -0.73, 2.26], ["N", -1.27, -0.73, 2.26], ["N", 0.0, 1.47, 2.28], ["N", -1.27, 2.17, -1.65], ["N", 2.51, 0.01, -1.66], ["N", -2.51, 0.02, -1.65], ["N", 1.24, -2.18, -1.67], ["N", -1.24, -2.17, -1.68], ["N", 1.26, 2.17, -1.68], ["B", -2.51, 0.0, 2.05], ["B", 1.26, -2.16, 2.06]]}}}, "notes": {"on all the methods": ["Charges from +4 to −4 were calculated, in a supercell of 96 atoms whose images lie 9.9 Å apart. There, at one mean-value k-point, away from Γ, VASP relaxed 94 defect structures with PBEsol, and then, with r²SCAN+rVV10, the best at each charge that the defect held. A relaxation stops, often at its first step in the second functional, once it is predicted to gain under 4 meV more in the first or 8 meV in the second (16 after its first step), and that gain is counted. One that runs out of steps may have up to 50 meV left. The size correction (after Kumagai and Oba) uses a static permittivity of 3.2 to 6.3 by axis. Of the structures in PBEsol, 60 began from random places, at charges of +2, +1, 0, −1 and −2. Where PBEsol left other forms near the best there, the lowest few were relaxed in r²SCAN+rVV10 too. Last, 13 in PBEsol began from the best structure of a nearby charge. That stage, with its finds carried to nearby charges, lowered the first supercell's own state by 0.08 eV at 0. Since the first supercell's size can decide between close structures, one more of them, at a charge of +1, was relaxed in r²SCAN+rVV10 in a larger one too. No clearly lower state came of that.", "Only its likeliest places and some random ones were calculated, so a lower one may have been missed.", "A guest that takes a host atom's site, and leaves that atom between the others, can count as this defect too, but the search often misses such forms. The values aren't compared with those of the two as separate defects, which may cost less.", "Only the nearest neighbours are listed, so longer bonds may be left out.", "Every value leaves out spin–orbit coupling, which in r²SCAN+rVV10 hardly changes the host's gap. It is strong in the 5d shell of Pt, so any level or spin that involves that shell is less sure.", "The host was relaxed with its symmetry kept. On a coarser k-mesh that both codes took, VASP's gap with the supercell's PAW files differs from our DFT code's in HSE06 by −0.008 eV (−0.1%), and in DD-RSH-CAM by −0.008 eV (−0.1%).", "DD-RSH-CAM's share of exact exchange comes from the electronic permittivity in r²SCAN, and wasn't made self-consistent. Fitted to the screening in the random-phase approximation on r²SCAN's bands, its inverse range is 1.42 Å⁻¹.", "The search can still miss a lower structure. In 91 settled defects of a random sample, twelve further random starting structures at each charge that they held lowered the least energy at some Fermi level by over 0.1 eV in 11, in r²SCAN's first supercell. The median of those falls was 0.4 eV (17% of the gap), and the largest 1.9 eV. Counting unstable charges too, 27 of 424 states fell by over 0.1 eV. This record's values include no such further random structures.", "At a charge of 0, the stage with random starts replaced the search's earlier state, for a gain of under 0.5 eV. That earlier state didn't go on to any larger supercell or hybrid, where it could be the lower. ", "To scale any error here, 0.1 eV is 1.8% of this crystal's gap in HSE06. The tests and other runs of ours that the methods' notes cite mostly used earlier builds of the programs."], "on r²SCAN+rVV10": ["Aligned by the mean electrostatic potential, HSE06's valence-band top lies 0.55 eV below r²SCAN+rVV10's, and its conduction-band bottom 0.21 eV above r²SCAN+rVV10's, whose gap is 4.76 eV with the supercell's settings. Unless it is said below, a deep level stays put while those edges move, so its depth changes by that edge's shift.", "With r²SCAN+rVV10, VASP also relaxed the states that are stable or nearly so in a larger supercell, of 200 atoms whose images lie 12.5 Å apart, and corrected them likewise. That changed their energies by −0.06 eV at +2, −0.05 eV at +1, −0.04 eV at 0, −0.05 eV at −1 and −0.07 eV at −2. The results include those changes, while the structures and the relaxation that follows a capture are the first cell's. Any other charge takes the change of the nearest one that was repeated. Counting from the valence-band top, the first cell alone gave (+2/+1) at 0.21 eV; (+1/0) at 1.28 eV; (0/−2) at 4.40 eV.", "The level (0/−2) takes more than one electron at once (negative U), and there the charge −1 lies 0.27 eV higher.", "At a charge of +2, with two unpaired electrons and 55% of the atoms' spin on one Pt, it has 6 N at 2.38 Å and 6 B at 2.44 Å. At a charge of +1, with one unpaired electron and 63% of the atoms' spin on one Pt, it has 2 N at 2.13 Å and 2 B at 2.23 Å. At a charge of 0, it has 2 N at 2.11 Å and 2 B at 2.20 Å. At a charge of −2, it has 4 B at 2.14 to 2.22 Å and 1 N at 2.51 Å, and one N atom has moved 1.1 Å away from it.", "At a charge of −2 the defect can capture a hole from the valence-band top, which frees 4.11 eV. The atoms then move, by 3.1 amu^½ Å in mass-weighted distance, and give 1.09 eV to phonons, so the emission peaks at 3.02 eV. Of that relaxation, 0.03 eV is the correction for the cell's size, mostly for the ions' polarisation beyond it. The motion and its forces are only those within the cell. By the forces that set off that motion, the phonons' mean energy is 72 meV, and so the Huang–Rhys factor is 15. That makes the band 0.66 eV wide at half its height in the cold, and 0.70 eV at 300 K. The two states' parabolas cross 2.1 eV up, which is the classical barrier to capture without light. Any error in HSE06's gap passes into these energies. This capture is at the level (−1/−2), 4.11 eV above the valence-band top and 1.40 eV below the conduction-band bottom. That isn't among the levels above, since the state at a charge of −1 misses being stable by 0.27 eV where it comes nearest. In that state, with one unpaired electron and 57% of the atoms' spin on one Pt and one N, it has 4 B at 2.14 to 2.24 Å and 1 N at 2.19 Å, and one N atom has moved 0.7 Å away from it. Stiff modes rule the phonons' mean energy, so the Huang–Rhys factor is a lower bound. This isn't the light of a transition within Pt's own d or f shells, which wasn't calculated. In our tests of an earlier version of this method in GaN, emission peaks were 0.15 to 0.9 eV too low, or 4 to 26% of its gap.", "Each layer's mean position in its plane was held, since in a supercell one defect can make whole layers slide, as it couldn't in a large crystal. Where Pt has a partly filled d or f shell, its levels are less sure, since r²SCAN misplaces such a shell. The spin isn't settled, since in the first supercell, with no unpaired electrons the charge of +2 lies only about 0.03 eV higher than with two. That near the valence-band top, and at so high a charge, (+2/+1) may not lie in the gap at all, given the error of the correction for the cell's size.", "With the Fermi level at the valence-band top, the formation energy is 4.92 eV at a charge of +4, 19.70 eV at −3 and 26.55 eV at −4. By these runs those charges are never stable, and in a larger cell the defect may not keep them.", "At a charge of +3, where it isn't stable, the last carriers may be the band's own, which only so small a cell holds near the defect. The size correction reaches 4.2 eV in the first supercell, so the energy at a charge of +3 and +2 is less sure. The level (+2/+1) lies inside r²SCAN's own valence band, and would leave the gap if it moved with that edge to HSE06's. HSE06 often makes so wide a gap too narrow, by a few tenths of an eV or, in the widest, by over 2 eV, so levels may lie further from one edge or both than is given, and one just inside the true gap may be missed. The edges' error also passes into the formation energies of charged states, and of those with a shallow or localised carrier.", "The chemical potentials rest on energies at 0 K in r²SCAN+rVV10, by our DFT code, of the elements, the host and any competing phases, each relaxed within its symmetry and searched for lower magnetic states in small cells. Those phases were picked from lists of known and predicted crystals by earlier calculations and learned potentials' estimates, so one may have been missed. Unmeasured cells that seem to be only the host with a little of the guest weren't counted."], "on HSE06": ["Our DFT code then relaxed the perfect cell and ten of the defect's structures in HSE06, on the same lattice but without dispersion forces. The perfect cell's atoms hardly moved. The valence-band top is the perfect cell's highest level, moved by HSE06's step from its k-point to the true top, and the gap of 5.5 eV is HSE06's by our DFT code.", "At each structure's end our DFT code searched for a lower electronic state, with the net spin free. The atoms were held in that search, so it can miss a state that is lower only once they have moved. For the states that count it found none more than 0.03 eV lower.", "With r²SCAN+rVV10, VASP also relaxed the states that are stable or nearly so in a larger supercell, of 200 atoms whose images lie 12.5 Å apart, and corrected them likewise. That changed their energies by −0.06 eV at +2, −0.05 eV at +1, −0.04 eV at 0, −0.05 eV at −1 and −0.07 eV at −2. HSE06 wasn't run in that cell, and its energies at those charges are given the same changes. Any other charge takes the change of the nearest one that was repeated.", "As the Fermi level rises through the gap, the defect's charge goes from +2 to +1, then 0, then −2. (+2/+1) lies 0.23 eV above the valence-band top and 5.29 eV below the conduction-band bottom. (+1/0) lies 1.31 eV above the valence-band top and 4.21 eV below the conduction-band bottom. (0/−2) lies 4.47 eV above the valence-band top and 1.05 eV below the conduction-band bottom. It takes more than one electron at once (negative U), and there the charge −1 lies 0.38 eV higher.", "Counting from the valence-band top, the study from r²SCAN+rVV10's energies, in the same gap, has (+2/+1) at 0.22 eV; (+1/0) at 1.28 eV; (0/−2) at 4.39 eV.", "At a charge of +2, it has 6 N at 2.18 to 2.61 Å and 6 B at 2.35 to 2.44 Å. At a charge of +1, with one unpaired electron and 60% of the atoms' spin on one Pt, it has 2 N at 2.10 Å and 2 B at 2.20 Å. At a charge of 0, it has 2 N at 2.08 Å and 2 B at 2.17 Å. At a charge of −2, it has 4 B at 2.12 to 2.19 Å and 1 N at 2.51 Å, and one N atom has moved 1.1 Å away from it.", "The defect's own relaxation in HSE06 gained 0.13 eV at +4, 0.08 eV at +3, 0.05 eV at +2, 0.04 eV at +1, 0.05 eV at 0, 0.04 eV at −1, 0.03 eV at −2, 0.04 eV at −3 and 0.03 eV at −4.", "The following capture's numbers are only for information, and aren't settled, since one of its two states isn't counted as stable. At a charge of −2 the defect can capture a hole from the valence-band top, which frees 4.09 eV. The atoms then move, by 3.3 amu^½ Å in mass-weighted distance, and give 1.09 eV to phonons, so the emission peaks at 3.00 eV. Of that relaxation, 0.02 eV is the correction for the cell's size, mostly for the ions' polarisation beyond it. The motion and its forces are only those within the cell. By the forces that set off that motion, the phonons' mean energy is 76 meV, and so the Huang–Rhys factor is 14. That makes the band 0.68 eV wide at half its height in the cold, and 0.71 eV at 300 K. The two states' parabolas cross 2.1 eV up, which is the classical barrier to capture without light. Any error in HSE06's gap passes into these energies. This capture is at the level (−1/−2), 4.09 eV above the valence-band top and 1.42 eV below the conduction-band bottom. That isn't among the levels above, since the state at a charge of −1 misses being stable by 0.38 eV where it comes nearest. In that state, with one unpaired electron and 42% of the atoms' spin on one Pt and one N, it has 4 B at 2.10 to 2.23 Å and 1 N at 2.14 Å.", "Each layer's mean position in its plane was held, since in a supercell one defect can make whole layers slide, as it couldn't in a large crystal. Where Pt has a partly filled d or f shell, its levels are less sure, since its starting structures and spins come from semilocal functionals, and a hybrid too can misplace such a shell. That near the valence-band top, and at so high a charge, (+2/+1) may not lie in the gap at all, given the error of the correction for the cell's size.", "HSE06 often makes so wide a gap too narrow, by a few tenths of an eV or, in the widest, by over 2 eV, so levels may lie further from one edge or both than is given, and one just inside the true gap may be missed."], "on DD-RSH-CAM": ["Our DFT code then relaxed the perfect cell and eleven of the defect's structures in DD-RSH-CAM, on the same lattice but without dispersion forces. The perfect cell's atoms hardly moved. The valence-band top is the perfect cell's highest level, moved by DD-RSH-CAM's step from its k-point to the true top, and the gap of 6.7 eV is DD-RSH-CAM's by our DFT code. DD-RSH-CAM's share of exact exchange falls from 100% at short range to 26% at long range, which is the inverse of the crystal's electronic permittivity, and is half way between at 0.3 Å.", "At each structure's end our DFT code searched for a lower electronic state, with the net spin free. The atoms were held in that search, so it can miss a state that is lower only once they have moved. For the states that count it found none more than 0.03 eV lower.", "At a charge of +2 the defect was also relaxed from the structure and spin that it has in HSE06, which gave no clearly lower state that it holds tightly.", "With r²SCAN+rVV10, VASP also relaxed the states that are stable or nearly so in a larger supercell, of 200 atoms whose images lie 12.5 Å apart, and corrected them likewise. That changed their energies by −0.06 eV at +2, −0.05 eV at +1, −0.04 eV at 0, −0.05 eV at −1 and −0.07 eV at −2. DD-RSH-CAM wasn't run in that cell, and its energies at those charges are given the same changes. Any other charge takes the change of the nearest one that was repeated.", "As the Fermi level rises through the gap, the defect's charge goes from +2 to +1, then 0, then −2. (+2/+1) lies 0.87 eV above the valence-band top and 5.86 eV below the conduction-band bottom. (+1/0) lies 2.10 eV above the valence-band top and 4.63 eV below the conduction-band bottom. (0/−2) lies 5.36 eV above the valence-band top and 1.37 eV below the conduction-band bottom. It takes more than one electron at once (negative U), and there the charge −1 lies 0.36 eV higher.", "Counting from the valence-band top, the study from r²SCAN+rVV10's energies, in HSE06's gap of 5.5 eV, has (+2/+1) at 0.22 eV; (+1/0) at 1.28 eV; (0/−2) at 4.39 eV. That puts (+2/+1) 5.30 eV, (+1/0) 4.23 eV and (0/−2) 1.13 eV below HSE06's conduction-band bottom.", "At a charge of +2, with two unpaired electrons and 56% of the atoms' spin on one Pt, it has 6 N at 2.34 Å and 6 B at 2.42 Å. At a charge of +1, with one unpaired electron and 67% of the atoms' spin on one Pt, it has 2 N at 2.10 Å and 2 B at 2.19 Å. At a charge of 0, it has 2 N at 2.08 Å and 2 B at 2.17 Å. At a charge of −2, it has 4 B at 2.12 to 2.19 Å and 1 N at 2.51 Å, and one N atom has moved 1.1 Å away from it.", "The defect's own relaxation in DD-RSH-CAM gained 0.23 eV at +4, 0.14 eV at +3, 0.07 eV at +2, 0.06 eV at +1, 0.08 eV at 0, 0.06 eV at −1, 0.06 eV at −2, 0.08 eV at −3 and 0.06 eV at −4.", "At a charge of +1 the defect can capture an electron from the conduction-band bottom, which frees 4.63 eV. The atoms then move, by 1.2 amu^½ Å in mass-weighted distance, and give 0.55 eV to phonons, so the emission peaks at 4.08 eV. Of that relaxation, 0.13 eV is the correction for the cell's size, mostly for the ions' polarisation beyond it. The motion and its forces are only those within the cell. By the forces that set off that motion, the phonons' mean energy is 102 meV, and so the Huang–Rhys factor is 5.4. That makes the band 0.55 eV wide at half its height in the cold, and 0.57 eV at 300 K. The two states' parabolas cross 7.6 eV up, which is the classical barrier to capture without light. Any error in DD-RSH-CAM's gap passes into these energies. Stiff modes rule the phonons' mean energy, so the Huang–Rhys factor is a lower bound. This isn't the light of a transition within Pt's own d or f shells, which wasn't calculated. This hybrid's light, as it's calculated here, wasn't checked against measurement.", "Each layer's mean position in its plane was held, since in a supercell one defect can make whole layers slide, as it couldn't in a large crystal. Where Pt has a partly filled d or f shell, its levels are less sure, since its starting structures and spins come from semilocal functionals, and a hybrid too can misplace such a shell."]}, "run_times": ["HSE06 single point, with a search for lower states, in our DFT code (96 atoms): 127 s on 8 vCPUs (AMD EPYC).", "HSE06 relaxation, with a search for lower states, in our DFT code (96 atoms): 59 s on 8 vCPUs (AMD EPYC).", "HSE06 band edges of the host in our DFT code (4 atoms): 4 s on 16 vCPUs (AMD EPYC).", "HSE06 relaxation, with a search for lower states, in our DFT code, 10 runs (97 atoms): 13 to 20 s each on one H200.", "DD-RSH-CAM single point, with a search for lower states, in our DFT code (96 atoms): 214 s on 8 vCPUs (AMD EPYC).", "DD-RSH-CAM relaxation, with a search for lower states, in our DFT code, 2 runs (96 to 97 atoms): 92 to 423 s each on 8 vCPUs (AMD EPYC).", "DD-RSH-CAM band edges of the host in our DFT code (4 atoms): 5 s on 16 vCPUs (AMD EPYC).", "DD-RSH-CAM relaxation, with a search for lower states, in our DFT code, 11 runs (97 atoms): 21 to 65 s each on one H200.", "HSE06 single point, with a search for lower states, in our DFT code (97 atoms): 13 s on one H200.", "DD-RSH-CAM single point, with a search for lower states, in our DFT code (97 atoms): 11 s on one H200.", "HSE06 single point of a reference in our DFT code (1 atoms): 16 s on 8 vCPUs (AMD EPYC).", "r²SCAN+rVV10 single point, with a search for lower states, in our DFT code, 5 runs (96 to 97 atoms): 36 to 67 s each on 8 vCPUs (AMD EPYC, Intel Xeon).", "r²SCAN+rVV10 single point of a reference in our DFT code (1 atoms): 4 s on 8 vCPUs (AMD EPYC).", "G₀W₀ of the host in our DFT code (4 atoms): 5 s on 16 vCPUs (AMD EPYC).", "G₀W₀ of a doped supercell in our DFT code, 2 runs (97 atoms): 42 to 45 s each on 16 vCPUs (AMD EPYC)."]}